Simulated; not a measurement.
{"series": "decomposition of an adsorbed fragment, as the crystal changes (reaction: OH* → O* + H*; face: (001)-2×1; cover of the other sites: none; other atom's group: H; strain: that of growth on Si; at the two atoms of one dimer (Si–OH and Si–H))", "what_changes": "the crystal", "about": "These values are gathered from the members' own records, and the series may have further members that aren't given here. A pair of members is compared in the methods that have both. The methods disagree on it if two put it in opposite orders, each by more than any stated margin, and it's otherwise too close to tell if one is within that margin. Signs are counted likewise. A percentage is null where the mean size is within the margin. Agreement between methods doesn't show that they're right.", "quantities": [{"quantity": "the barrier from the lowest earlier minimum on the surface to the saddle, in eV", "methods_and_checks": ["Plane-wave PAW DFT on slabs in the DFT code, with no zero-point terms. A learned potential proposed the structures, r²SCAN+rVV10 converged them, and any other method is a single point on those. This sort of step missed our check against measurements. Against a barrier that we estimated from the measured lifetime of SiH₃ on Si(001) and an assumed prefactor, with zero-point terms added and the lowest of our mechanisms, r²SCAN+rVV10 was 0.34 eV too low (36% of its size). On the same structures the error was 0.34 eV (37%) in HSE06-D3(BJ), 0.53 eV (56%) in rev-vdW-DF2, 0.40 eV (43%) in RPBE. RPBE has no dispersion term, so can put a state that dispersion binds, as it does a large adsorbed molecule, far too high. The methods' agreement is therefore also counted without it."], "members": [{"member": "Si", "note": "Its own record lists a doubt.", "r²SCAN+rVV10": 1.68, "HSE06-D3(BJ)": 1.92, "rev-vdW-DF2": 1.53, "RPBE": 1.6}, {"member": "Si₀.₅Ge₀.₅", "note": "Its own record lists a doubt.", "r²SCAN+rVV10": 1.56, "HSE06-D3(BJ)": 1.79, "rev-vdW-DF2": 1.39, "RPBE": 1.44}], "agreement": {"margin": 0.03, "all methods but RPBE": {"on_each_member's_sign": {"agree": 2, "disagree": 0}, "on_each_pair's_order": {"agree": 1, "disagree": 0}}, "all methods": {"on_each_member's_sign": {"agree": 2, "disagree": 0}, "on_each_pair's_order": {"agree": 1, "disagree": 0}}, "HSE06-D3(BJ) against r²SCAN+rVV10": {"on_each_member's_sign": {"agree": 2, "disagree": 0}, "on_each_pair's_order": {"agree": 1, "disagree": 0}, "mean_difference": 0.235, "mean_absolute_difference_as_percent_of_the_mean_size": 14.5, "mean_absolute_difference_in_changes_between_members_as_percent_of_their_mean_size": 8.3}, "rev-vdW-DF2 against r²SCAN+rVV10": {"on_each_member's_sign": {"agree": 2, "disagree": 0}, "on_each_pair's_order": {"agree": 1, "disagree": 0}, "mean_difference": -0.16, "mean_absolute_difference_as_percent_of_the_mean_size": 9.9, "mean_absolute_difference_in_changes_between_members_as_percent_of_their_mean_size": 16.7}, "RPBE against r²SCAN+rVV10": {"on_each_member's_sign": {"agree": 2, "disagree": 0}, "on_each_pair's_order": {"agree": 1, "disagree": 0}, "mean_difference": -0.1, "mean_absolute_difference_as_percent_of_the_mean_size": 6.2, "mean_absolute_difference_in_changes_between_members_as_percent_of_their_mean_size": 33.3}}}, {"quantity": "the largest rise on the whole way from the reactants to the products, any desorption included, in eV", "methods_and_checks": ["Plane-wave PAW DFT on slabs in the DFT code, with no zero-point terms. A learned potential proposed the structures, r²SCAN+rVV10 converged them, and any other method is a single point on those. This sort of step missed our check against measurements. Against a barrier that we estimated from the measured lifetime of SiH₃ on Si(001) and an assumed prefactor, with zero-point terms added and the lowest of our mechanisms, r²SCAN+rVV10 was 0.34 eV too low (36% of its size). On the same structures the error was 0.34 eV (37%) in HSE06-D3(BJ), 0.53 eV (56%) in rev-vdW-DF2, 0.40 eV (43%) in RPBE. RPBE has no dispersion term, so can put a state that dispersion binds, as it does a large adsorbed molecule, far too high. The methods' agreement is therefore also counted without it."], "members": [{"member": "Si", "note": "Its own record lists a doubt.", "r²SCAN+rVV10": 1.68, "HSE06-D3(BJ)": 1.92, "rev-vdW-DF2": 1.53, "RPBE": 1.6}, {"member": "Si₀.₅Ge₀.₅", "note": "Its own record lists a doubt.", "r²SCAN+rVV10": 1.56, "HSE06-D3(BJ)": 1.79, "rev-vdW-DF2": 1.39, "RPBE": 1.44}], "agreement": {"margin": 0.03, "all methods but RPBE": {"on_each_member's_sign": {"agree": 2, "disagree": 0}, "on_each_pair's_order": {"agree": 1, "disagree": 0}}, "all methods": {"on_each_member's_sign": {"agree": 2, "disagree": 0}, "on_each_pair's_order": {"agree": 1, "disagree": 0}}, "HSE06-D3(BJ) against r²SCAN+rVV10": {"on_each_member's_sign": {"agree": 2, "disagree": 0}, "on_each_pair's_order": {"agree": 1, "disagree": 0}, "mean_difference": 0.235, "mean_absolute_difference_as_percent_of_the_mean_size": 14.5, "mean_absolute_difference_in_changes_between_members_as_percent_of_their_mean_size": 8.3}, "rev-vdW-DF2 against r²SCAN+rVV10": {"on_each_member's_sign": {"agree": 2, "disagree": 0}, "on_each_pair's_order": {"agree": 1, "disagree": 0}, "mean_difference": -0.16, "mean_absolute_difference_as_percent_of_the_mean_size": 9.9, "mean_absolute_difference_in_changes_between_members_as_percent_of_their_mean_size": 16.7}, "RPBE against r²SCAN+rVV10": {"on_each_member's_sign": {"agree": 2, "disagree": 0}, "on_each_pair's_order": {"agree": 1, "disagree": 0}, "mean_difference": -0.1, "mean_absolute_difference_as_percent_of_the_mean_size": 6.2, "mean_absolute_difference_in_changes_between_members_as_percent_of_their_mean_size": 33.3}}}, {"quantity": "the reaction energy, in eV", "methods_and_checks": ["Plane-wave PAW DFT on slabs in the DFT code, with no zero-point terms. A learned potential proposed the structures, r²SCAN+rVV10 converged them, and any other method is a single point on those. This sort of step missed our check against measurements. Against a barrier that we estimated from the measured lifetime of SiH₃ on Si(001) and an assumed prefactor, with zero-point terms added and the lowest of our mechanisms, r²SCAN+rVV10 was 0.34 eV too low (36% of its size). On the same structures the error was 0.34 eV (37%) in HSE06-D3(BJ), 0.53 eV (56%) in rev-vdW-DF2, 0.40 eV (43%) in RPBE. RPBE has no dispersion term, so can put a state that dispersion binds, as it does a large adsorbed molecule, far too high. The methods' agreement is therefore also counted without it."], "members": [{"member": "Si", "note": "Its own record lists a doubt.", "r²SCAN+rVV10": -0.67, "HSE06-D3(BJ)": -0.53, "rev-vdW-DF2": -0.65, "RPBE": -0.42}, {"member": "Si₀.₅Ge₀.₅", "note": "Its own record lists a doubt.", "r²SCAN+rVV10": -0.73, "HSE06-D3(BJ)": -0.57, "rev-vdW-DF2": -0.67, "RPBE": -0.43}], "agreement": {"margin": 0.03, "all methods but RPBE": {"on_each_member's_sign": {"agree": 2, "disagree": 0}, "on_each_pair's_order": {"agree": 0, "disagree": 0, "too_close_to_tell": 1}}, "all methods": {"on_each_member's_sign": {"agree": 2, "disagree": 0}, "on_each_pair's_order": {"agree": 0, "disagree": 0, "too_close_to_tell": 1}}, "HSE06-D3(BJ) against r²SCAN+rVV10": {"on_each_member's_sign": {"agree": 2, "disagree": 0}, "on_each_pair's_order": {"agree": 1, "disagree": 0}, "mean_difference": 0.15, "mean_absolute_difference_as_percent_of_the_mean_size": 21.4, "mean_absolute_difference_in_changes_between_members_as_percent_of_their_mean_size": 33.3}, "rev-vdW-DF2 against r²SCAN+rVV10": {"on_each_member's_sign": {"agree": 2, "disagree": 0}, "on_each_pair's_order": {"agree": 0, "disagree": 0, "too_close_to_tell": 1}, "mean_difference": 0.04, "mean_absolute_difference_as_percent_of_the_mean_size": 5.7, "mean_absolute_difference_in_changes_between_members_as_percent_of_their_mean_size": 66.7}, "RPBE against r²SCAN+rVV10": {"on_each_member's_sign": {"agree": 2, "disagree": 0}, "on_each_pair's_order": {"agree": 0, "disagree": 0, "too_close_to_tell": 1}, "mean_difference": 0.275, "mean_absolute_difference_as_percent_of_the_mean_size": 39.3, "mean_absolute_difference_in_changes_between_members_as_percent_of_their_mean_size": 83.3}}}]}